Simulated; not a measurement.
{"formula": "Ba2AgSi3", "space_group": "Fddd", "property": "point defect", "of": {"defect": "Ag vacancy"}, "method": {"name": "HSE06 supercell at one k-point, with the atoms held where r²SCAN left them after a search in PBEsol, and corrected for its size", "program": "VASP 6.6.1, with our DFT code for the band gap and the permittivities, and pydefect 0.10.1 for the correction", "known_error": "This sort of defect wasn't checked systematically, but donors' levels deeper than 0.1 eV were 0.3 eV from measured ones on average, and anion vacancies' 0.5 eV; those tests had no host whose gap r²SCAN closes."}, "notes": ["A shallow level's depth isn't the hybrid's own, since the model takes its mass and permittivity from the study in r²SCAN.", "The remaining notes are on the crystal's structure and ground state.", "In an intermetallic compound, boride, carbide or silicide of a transition metal, the gap in r²SCAN can be too wide as well as too narrow."], "caution": "Some of these results are doubtful; see the notes after them.", "structure": {"origin_choice": 2, "cell": {"a": 8.615, "b": 14.934, "c": 19.893}, "sites": [["Ba", "16g", 0.125, 0.125, 0.0006], ["Ba", "16g", 0.125, 0.125, 0.5004], ["Ag", "16f", 0.125, 0.292, 0.125], ["Si", "16f", 0.125, 0.4653, 0.125], ["Si", "32h", 0.114, 0.2953, 0.878]], "relaxed_in": "r²SCAN", "starting_structure": "a measured one from the Crystallography Open Database"}, "values": {"host_band_gap_eV": 0.17, "stable_charges": [0, -1], "transition_levels": [{"charges": "0/-1", "above_valence_band_eV": 0.0, "below_conduction_band_eV": 0.17, "kind": "shallow acceptor"}]}, "ground_state": {"method": "r²SCAN", "program": "our DFT code", "energy_above_hull_meV_per_atom": 0, "magnetic_order": "none"}, "notes_on_the_results": {"notes": ["Charges from +3 to −1 were calculated, in a supercell of 72 atoms whose images lie 12.4 Å apart. There, at one mean-value k-point, away from Γ, VASP relaxed eleven defect structures with PBEsol, and then, with r²SCAN, the best at each charge that the defect held. A relaxation stops, often at its first step in the second functional, once it is predicted to gain under 4 meV more in the first or 8 meV in the second, and that gain is counted. One that runs out of steps may have up to 50 meV left. The size correction (after Kumagai and Oba) uses a static permittivity of 27 to 41 by axis, from our DFT code's perturbation theory with r²SCAN. That functional gives this crystal a direct gap of only 0.11 eV, so the permittivity is a rough one, from a coarse k-mesh that avoids the points of high symmetry.", "VASP then ran HSE06 on two of the defect's structures and on the perfect cell, with the atoms held. Those are the states that were stable in r²SCAN or might become so, and the hybrid hasn't tested any other charge. The valence-band top is the perfect cell's highest level, moved by r²SCAN's step from its k-point to the true top, and the gap of 0.2 eV is HSE06's by our DFT code.", "As the Fermi level rises through the gap, the defect's charge goes from 0 to −1. (0/−1) is shallow: no deeper state of its hole was found, and a hydrogen-like model with a calculated band mass of 0.65 free-electron masses binds it by under 0.01 eV. No positive state was found to be stable in the gap.", "Counting from the valence-band top, the study from r²SCAN's energies, in the same gap, has (0/−1) shallow, under 0.01 eV from the valence-band top by a hydrogen-like model.", "At a charge of −1, its 3 nearest Si (at first 2.60 Å away) move about 0.05 Å outwards.", "In HSE06 some of the charge is in a band at a charge of 0, so that state is left out.", "These further numbers aren't settled. A state at a charge of 0 isn't counted, since some of the charge is in a band. If it is counted, then by HSE06's own states, at 0 and −1, (0/−1) lies 0.04 eV above the valence-band top. The energy of so spread a hole depends on the cell. At its one k-point, the perfect crystal's highest filled level lies 0.11 eV below the valence-band top, and the hole gains up to 0.07 eV by exchange with itself.", "The remaining notes are on the crystal's structure and ground state.", "Learned potentials relaxed some other structures of this formula and put them higher, and DFT didn't calculate them, so one may still be lower."]}, "run_times": {"this_property": ["Our DFT code, r²SCAN single point (24 atoms, 3×3×3 k-mesh): 19 s on 4 vCPUs (AMD EPYC).", "Our DFT code, HSE06 single point with band energies, 3 runs (24 atoms, 45 k-points): from 5.8 min (bands at 2 k-points) to 7.0 min (bands at 4 k-points) on 32 vCPUs (AMD EPYC), summing to 19 min.", "Our DFT code, r²SCAN single point with band energies (24 atoms, 45 k-points, bands at 4 k-points): 13 s on 16 vCPUs (AMD EPYC).", "Our DFT code, r²SCAN DFPT permittivity and Born charges with their ground state (24 atoms, 3×3×3 k-mesh): 11 min on 16 vCPUs (AMD EPYC).", "Our DFT code, r²SCAN DFPT Γ-point phonons with their ground state (24 atoms, 3×3×3 k-mesh): 77 min on 16 vCPUs (AMD EPYC).", "pydefect, finite-size charge corrections, 11 runs: 2 to 4 s each on 4 vCPUs, summing to 25 s.", "Its runs, timed or not, include those on the perfect crystal, and the semilocal search for the defect's structures."]}}